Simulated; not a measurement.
{"material": "amorphous Zn₀.₉Hf₀.₁O₁.₁ on Ge", "family": "amorphous insulators on silicon, germanium and other cubic channels", "design": {"channel": "Ge", "host": "Zn", "guest": "Hf", "share": 0.1, "nitrogen": 0}, "what": "one periodic stack of amorphous Zn₀.₉Hf₀.₁O₁.₁ and Ge(001), with two interfaces", "formula": "Hf8Zn70Ge88O102", "method": "A stack is periodic, with two abrupt interfaces on Ge(001), and has no native oxide, interlayer, hydrogen or fixed charge. The insulator has just enough extra anions to take the electrons of the faces' cut bonds. The insulator was melted and quenched between the faces by the learned potential PET-MAD, with every mass set to 25 u, under restraints that keep the channel whole, its back bonds free of anions, the anions apart and the film unpolarised. Then r²SCAN relaxed it for up to about eight steps at one k-point, with the channel's inner planes held, and lined up the two sides by the potentials at their atoms. The insulator's edges are medians over 6 cells of the glass alone, which PET-MAD quenched and r²SCAN relaxed. They are from PBE0 with 1/ε∞ of exact exchange, in one snapshot of PET-MAD's zero-point and 300 K vibrations. The channel's edges are HSE06's at r²SCAN's lattice, with the valence edge raised as spin–orbit coupling raises r²SCAN's. The code is our DFT code, but for the channel's lattice and spin–orbit shift and the glass's ε∞, which are VASP's.", "check_against_measurements": {"summary": "This method failed its check, against internal photoemission from one group on 12 channels and photoemission from seven groups on silicon. Between channels, a change in the insulator's conduction edge over the channel's valence edge was 0.68 eV off (root mean square), where 0.5 was allowed and predicting no change gives 0.70. A change of insulator was 0.69 eV off for electrons, against 0.64, and 0.87 for holes, against 0.92. Without silica, both were about twice as far off as predicting no change. Against internal photoemission, the conduction edges of insulators other than silica lay 0.5 eV too low on silicon, on average, and 0.5 eV too high on germanium. Barriers for holes were 0.7 eV too high on average, and Al₂O₃'s and HfO₂'s on silicon 0.9 to 2.3 eV too high. Nine of the alloy channels weren't compared, SiGe among them. The channel's gap, which the barrier for electrons subtracts, is unchecked, as are the density, the permittivity and the bonds.", "properties": {}}, "caveats": ["The potential feels no long-range field, and it sets where the ions near the interface end up, and so the interface's dipole. Melting eight pairs again in r²SCAN moved their mean barriers by up to 0.7 eV, and the standard errors leave that out.", "A stack has a gap if r²SCAN gives it over 0.3 eV at its one k-point. The others are averaged in, and the mean is unsound if they are the majority.", "By our own rule, a cell is partly crystallised if its cations' strongest Bragg peak is over half a perfect crystal's. Glassy ones have 0.15 to 0.4 of it, and some lie between.", "The hybrid's gaps of these glasses can miss those of real films by about 2 eV either way. Silica's is 9.9 eV against a measured 8.9 (Afanas'ev and Stesmans, 2000)."], "this_stack": {"electron_barrier_ev": 0.423, "hole_barrier_ev": 2.338, "r2scan_gap_at_one_k_point_ev": 0.983}, "mean_of_all_stacks": {"electron_barrier_ev": 0.421, "hole_barrier_ev": 2.34, "percent_with_a_gap": 80.0}, "partly_crystallised": false, "strongest_bragg_peak_of_the_cations": 0.181, "mean_atom_of_the_channel_faces": {"bonds_to_insulator_anions": 2.062, "bonds_to_insulator_cations": 0.062, "bonds_along_the_face": 0.0, "share_with_under_four_bonds": 0.0}, "largest_force_left_ev_angstrom": 0.129, "quench_ps": 15.6, "structure_from_learned_potential": {"lattice_angstrom": [[11.361, 0.0, 0.0], [0.0, 11.361, 0.0], [0.0, 0.0, 34.567]], "sites_fractional": [["Ge", 0.9823, 0.9739, 0.4089], ["Ge", 0.2628, 0.2632, 0.4074], ["Ge", 0.0227, 0.5083, 0.4142], ["Ge", 0.2342, 0.7201, 0.4082], ["Ge", 0.5313, 0.0235, 0.4096], ["Ge", 0.7486, 0.2258, 0.4087], ["Ge", 0.4678, 0.4792, 0.4107], ["Ge", 0.7751, 0.7593, 0.413], ["Ge", 0.1218, 0.3728, 0.3688], ["Ge", 0.382, 0.1251, 0.3698], ["Ge", 0.1267, 0.8683, 0.3701], ["Ge", 0.3734, 0.6172, 0.3665], ["Ge", 0.6277, 0.376, 0.3744], ["Ge", 0.8775, 0.1151, 0.3667], ["Ge", 0.63, 0.8682, 0.3719], ["Ge", 0.8832, 0.6204, 0.3721], ["Ge", 0.9994, 0.2479, 0.3286], ["Ge", 0.2516, 0.9993, 0.3304], ["Ge", 0.9999, 0.7472, 0.3289], ["Ge", 0.2451, 0.4963, 0.3272], ["Ge", 0.5045, 0.2541, 0.3296], ["Ge", 0.7468, 0.9938, 0.3281], ["Ge", 0.5007, 0.7495, 0.3298], ["Ge", 0.7508, 0.5006, 0.3315], ["Ge", 0.125, 0.125, 0.2876], ["Ge", 0.375, 0.375, 0.2876], ["Ge", 0.125, 0.625, 0.2876], ["Ge", 0.375, 0.875, 0.2876], ["Ge", 0.625, 0.125, 0.2876], ["Ge", 0.875, 0.375, 0.2876], ["Ge", 0.625, 0.625, 0.2876], ["Ge", 0.875, 0.875, 0.2876], ["Ge", 0.0, 0.0, 0.2465], ["Ge", 0.25, 0.25, 0.2465], ["Ge", 0.0, 0.5, 0.2465], ["Ge", 0.25, 0.75, 0.2465], ["Ge", 0.5, 0.0, 0.2465], ["Ge", 0.75, 0.25, 0.2465], ["Ge", 0.5, 0.5, 0.2465], ["Ge", 0.75, 0.75, 0.2465], ["Ge", 0.125, 0.375, 0.2054], ["Ge", 0.375, 0.125, 0.2054], ["Ge", 0.125, 0.875, 0.2054], ["Ge", 0.375, 0.625, 0.2054], ["Ge", 0.625, 0.375, 0.2054], ["Ge", 0.875, 0.125, 0.2054], ["Ge", 0.625, 0.875, 0.2054], ["Ge", 0.875, 0.625, 0.2054], ["Ge", 0.0, 0.25, 0.1643], ["Ge", 0.25, 0.0, 0.1643], ["Ge", 0.0, 0.75, 0.1643], ["Ge", 0.25, 0.5, 0.1643], ["Ge", 0.5, 0.25, 0.1643], ["Ge", 0.75, 0.0, 0.1643], ["Ge", 0.5, 0.75, 0.1643], ["Ge", 0.75, 0.5, 0.1643], ["Ge", 0.125, 0.125, 0.1232], ["Ge", 0.375, 0.375, 0.1232], ["Ge", 0.125, 0.625, 0.1232], ["Ge", 0.375, 0.875, 0.1232], ["Ge", 0.625, 0.125, 0.1232], ["Ge", 0.875, 0.375, 0.1232], ["Ge", 0.625, 0.625, 0.1232], ["Ge", 0.875, 0.875, 0.1232], ["Ge", 0.0017, 0.9985, 0.0817], ["Ge", 0.2494, 0.2514, 0.0807], ["Ge", 0.9964, 0.5043, 0.0794], ["Ge", 0.248, 0.755, 0.0821], ["Ge", 0.4973, 0.0043, 0.0781], ["Ge", 0.7457, 0.2575, 0.0804], ["Ge", 0.5053, 0.4964, 0.0835], ["Ge", 0.746, 0.7558, 0.0801], ["Ge", 0.1247, 0.3773, 0.0393], ["Ge", 0.3718, 0.1337, 0.0352], ["Ge", 0.1163, 0.8663, 0.0386], ["Ge", 0.3812, 0.6248, 0.047], ["Ge", 0.6212, 0.3826, 0.0367], ["Ge", 0.8752, 0.1311, 0.0431], ["Ge", 0.6217, 0.8788, 0.0356], ["Ge", 0.8749, 0.6384, 0.0372], ["Ge", 0.025, 0.2225, 0.0008], ["Ge", 0.2331, 0.0077, 0.9974], ["Ge", 0.9556, 0.7855, 0.9871], ["Ge", 0.2628, 0.5047, 0.0047], ["Ge", 0.465, 0.2958, 0.9937], ["Ge", 0.7647, 0.0047, 0.9991], ["Ge", 0.5034, 0.7252, 0.9988], ["Ge", 0.7323, 0.5299, 0.9968], ["Hf", 0.3862, 0.5301, 0.6556], ["Zn", 0.8328, 0.5117, 0.667], ["O", 0.7689, 0.5283, 0.6139], ["O", 0.404, 0.9136, 0.724], ["O", 0.0462, 0.7349, 0.7351], ["O", 0.3645, 0.3574, 0.5692], ["O", 0.9016, 0.9327, 0.9887], ["Zn", 0.8308, 0.3982, 0.4781], ["Zn", 0.7804, 0.0, 0.6995], ["Zn", 0.0626, 0.4382, 0.5195], ["Zn", 0.4514, 0.9701, 0.9203], ["O", 0.527, 0.5099, 0.7719], ["O", 0.9044, 0.0099, 0.8989], ["Zn", 0.3262, 0.5955, 0.4829], ["O", 0.7439, 0.9865, 0.594], ["Zn", 0.5131, 0.0602, 0.5047], ["O", 0.2113, 0.8335, 0.7916], ["Zn", 0.3857, 0.1922, 0.7775], ["Zn", 0.8944, 0.0445, 0.8424], ["O", 0.5836, 0.8548, 0.9063], ["Zn", 0.4948, 0.3803, 0.8103], ["O", 0.7411, 0.4636, 0.8148], ["Zn", 0.7505, 0.3181, 0.845], ["Zn", 0.5879, 0.304, 0.5147], ["O", 0.0756, 0.278, 0.6757], ["O", 0.3654, 0.3696, 0.4266], ["Zn", 0.7133, 0.9773, 0.8975], ["O", 0.2414, 0.5065, 0.6218], ["O", 0.4966, 0.1573, 0.6009], ["O", 0.1201, 0.1083, 0.9795], ["O", 0.9698, 0.2558, 0.9544], ["Zn", 0.4821, 0.6637, 0.7933], ["O", 0.5558, 0.3842, 0.8623], ["Zn", 0.6562, 0.2759, 0.6843], ["Hf", 0.2435, 0.7528, 0.9435], ["Zn", 0.9557, 0.9189, 0.4931], ["Zn", 0.496, 0.7714, 0.6334], ["Zn", 0.0388, 0.7189, 0.5589], ["Hf", 0.8106, 0.3882, 0.581], ["Zn", 0.6238, 0.5723, 0.5846], ["O", 0.6467, 0.1182, 0.4275], ["O", 0.3189, 0.4153, 0.6973], ["O", 0.073, 0.812, 0.951], ["Zn", 0.1853, 0.4158, 0.7977], ["Zn", 0.0389, 0.1556, 0.7174], ["O", 0.2214, 0.574, 0.8247], ["Zn", 0.8176, 0.7651, 0.8448], ["Zn", 0.382, 0.7503, 0.7103], ["Zn", 0.1814, 0.3127, 0.8792], ["O", 0.7949, 0.4841, 0.9532], ["O", 0.7286, 0.6906, 0.4556], ["O", 0.6076, 0.7524, 0.5937], ["Zn", 0.6822, 0.4657, 0.7573], ["Zn", 0.0298, 0.8927, 0.7074], ["O", 0.3023, 0.0573, 0.7988], ["O", 0.5154, 0.3657, 0.6581], ["O", 0.1594, 0.8298, 0.5792], ["O", 0.9904, 0.5888, 0.6584], ["O", 0.2629, 0.6737, 0.6742], ["O", 0.7339, 0.6512, 0.8806], ["O", 0.3605, 0.1971, 0.8635], ["O", 0.138, 0.6088, 0.4255], ["Zn", 0.0703, 0.5019, 0.6152], ["O", 0.3384, 0.3568, 0.7845], ["Hf", 0.3007, 0.518, 0.5652], ["Zn", 0.8547, 0.5738, 0.8], ["O", 0.1296, 0.0164, 0.729], ["Zn", 0.6202, 0.5614, 0.4811], ["O", 0.2887, 0.7494, 0.4557], ["Zn", 0.1233, 0.1627, 0.5664], ["O", 0.0838, 0.3538, 0.8353], ["O", 0.8284, 0.1874, 0.8149], ["O", 0.7625, 0.9281, 0.8413], ["O", 0.268, 0.0747, 0.5709], ["O", 0.1083, 0.5612, 0.5611], ["Zn", 0.8639, 0.6029, 0.9162], ["Zn", 0.3722, 0.9025, 0.7817], ["Zn", 0.6707, 0.7301, 0.9286], ["O", 0.711, 0.0543, 0.9548], ["O", 0.9173, 0.0707, 0.5161], ["Zn", 0.3699, 0.4845, 0.7461], ["O", 0.7933, 0.221, 0.6015], ["Zn", 0.3683, 0.0552, 0.6222], ["Zn", 0.2269, 0.7969, 0.6352], ["Zn", 0.2835, 0.3037, 0.4942], ["O", 0.8507, 0.7498, 0.9455], ["Zn", 0.7567, 0.8242, 0.5937], ["Zn", 0.8619, 0.713, 0.7365], ["O", 0.6326, 0.3895, 0.5641], ["O", 0.0814, 0.8588, 0.6556], ["Zn", 0.8501, 0.0846, 0.5678], ["O", 0.1509, 0.5122, 0.7441], ["Zn", 0.4315, 0.3335, 0.9004], ["O", 0.1997, 0.2189, 0.451], ["O", 0.6527, 0.6472, 0.5284], ["O", 0.4171, 0.7376, 0.9566], ["O", 0.6454, 0.0985, 0.6754], ["O", 0.3766, 0.6535, 0.5344], ["O", 0.5161, 0.2719, 0.9459], ["Zn", 0.702, 0.1675, 0.775], ["O", 0.007, 0.0987, 0.6004], ["O", 0.8879, 0.4168, 0.5307], ["Zn", 0.782, 0.1359, 0.4892], ["O", 0.1485, 0.1525, 0.8946], ["O", 0.4238, 0.1573, 0.7254], ["Zn", 0.0584, 0.1635, 0.4811], ["O", 0.8737, 0.8748, 0.4307], ["O", 0.664, 0.4014, 0.4751], ["Hf", 0.2513, 0.0658, 0.8565], ["O", 0.4735, 0.5672, 0.4529], ["O", 0.686, 0.0072, 0.7502], ["Zn", 0.8719, 0.3517, 0.7286], ["O", 0.4905, 0.6648, 0.6755], ["O", 0.9808, 0.4607, 0.4601], ["O", 0.8439, 0.2387, 0.45], ["O", 0.3509, 0.9313, 0.8744], ["O", 0.625, 0.6391, 0.9763], ["O", 0.9726, 0.7407, 0.8702], ["Zn", 0.3903, 0.2594, 0.6804], ["O", 0.0638, 0.07, 0.8239], ["Zn", 0.3031, 0.9047, 0.5633], ["Zn", 0.6819, 0.8853, 0.7909], ["O", 0.8182, 0.5376, 0.7268], ["Zn", 0.6619, 0.1996, 0.9276], ["O", 0.9753, 0.3655, 0.6063], ["Zn", 0.3393, 0.5678, 0.8684], ["O", 0.8229, 0.3366, 0.6722], ["O", 0.4801, 0.6418, 0.851], ["Zn", 0.5143, 0.7506, 0.5446], ["Zn", 0.9968, 0.2354, 0.8073], ["Zn", 0.7959, 0.7078, 0.5088], ["Zn", 0.5257, 0.1539, 0.8504], ["Zn", 0.5124, 0.3376, 0.6018], ["O", 0.2904, 0.1339, 0.6617], ["Zn", 0.6463, 0.0996, 0.6175], ["O", 0.4387, 0.9042, 0.5278], ["O", 0.4553, 0.5544, 0.602], ["O", 0.2944, 0.4266, 0.8929], ["O", 0.5702, 0.082, 0.8952], ["Hf", 0.94, 0.2241, 0.643], ["O", 0.8574, 0.8374, 0.6964], ["O", 0.7847, 0.7348, 0.7876], ["Zn", 0.8885, 0.3677, 0.923], ["O", 0.9132, 0.0935, 0.6835], ["O", 0.3418, 0.6578, 0.7571], ["O", 0.7065, 0.3024, 0.7391], ["O", 0.3593, 0.4055, 0.9798], ["O", 0.4316, 0.2194, 0.5045], ["Zn", 0.0122, 0.1157, 0.9243], ["O", 0.2444, 0.4656, 0.5068], ["Zn", 0.9573, 0.8561, 0.9103], ["O", 0.3732, 0.8792, 0.6196], ["Zn", 0.384, 0.1917, 0.5576], ["Hf", 0.1633, 0.6712, 0.777], ["O", 0.0435, 0.0129, 0.4542], ["O", 0.9814, 0.4954, 0.897], ["O", 0.0123, 0.6126, 0.8079], ["O", 0.6523, 0.1403, 0.5202], ["O", 0.117, 0.2618, 0.5224], ["Zn", 0.1466, 0.3815, 0.7097], ["O", 0.3004, 0.9424, 0.9551], ["O", 0.0093, 0.2855, 0.7526], ["O", 0.2018, 0.6116, 0.9738], ["Zn", 0.4877, 0.8157, 0.8602], ["Zn", 0.9352, 0.7537, 0.6514], ["Hf", 0.0765, 0.5999, 0.8633], ["O", 0.5504, 0.2091, 0.8009], ["O", 0.2156, 0.6821, 0.8927], ["Zn", 0.0378, 0.9322, 0.6063], ["Zn", 0.5412, 0.0356, 0.7184], ["O", 0.9448, 0.7686, 0.5137], ["O", 0.9191, 0.7918, 0.597], ["O", 0.4773, 0.9779, 0.4548], ["Zn", 0.1123, 0.6247, 0.6959], ["O", 0.5163, 0.8339, 0.8028], ["Zn", 0.137, 0.9839, 0.7835], ["Zn", 0.6265, 0.5397, 0.8587], ["O", 0.7787, 0.2722, 0.8963], ["Zn", 0.2918, 0.0401, 0.7073], ["Zn", 0.3854, 0.858, 0.478]]}, "structure_after_r2scan": {"lattice_angstrom": [[11.361, 0.0, 0.0], [0.0, 11.361, 0.0], [0.0, 0.0, 34.567]], "sites_fractional": [["Ge", 0.9764, 0.97, 0.4093], ["Ge", 0.2602, 0.2598, 0.4068], ["Ge", 0.019, 0.5058, 0.4146], ["Ge", 0.2283, 0.716, 0.4089], ["Ge", 0.5324, 0.0201, 0.4111], ["Ge", 0.7472, 0.2245, 0.4068], ["Ge", 0.4602, 0.4761, 0.4115], ["Ge", 0.7693, 0.7559, 0.413], ["Ge", 0.1199, 0.3711, 0.3692], ["Ge", 0.3826, 0.1227, 0.3709], ["Ge", 0.1237, 0.8667, 0.3711], ["Ge", 0.3697, 0.6163, 0.3671], ["Ge", 0.6241, 0.3772, 0.3753], ["Ge", 0.8765, 0.1132, 0.3662], ["Ge", 0.6275, 0.8665, 0.3721], ["Ge", 0.8814, 0.6199, 0.3726], ["Ge", 0.9988, 0.2468, 0.3278], ["Ge", 0.2512, 0.9977, 0.3304], ["Ge", 0.9989, 0.746, 0.3287], ["Ge", 0.2432, 0.4952, 0.327], ["Ge", 0.5033, 0.2526, 0.3297], ["Ge", 0.7451, 0.9918, 0.3276], ["Ge", 0.4985, 0.7476, 0.3293], ["Ge", 0.7495, 0.4995, 0.331], ["Ge", 0.125, 0.125, 0.2876], ["Ge", 0.375, 0.375, 0.2876], ["Ge", 0.125, 0.625, 0.2876], ["Ge", 0.375, 0.875, 0.2876], ["Ge", 0.625, 0.125, 0.2876], ["Ge", 0.875, 0.375, 0.2876], ["Ge", 0.625, 0.625, 0.2876], ["Ge", 0.875, 0.875, 0.2876], ["Ge", 0.0, 0.0, 0.2465], ["Ge", 0.25, 0.25, 0.2465], ["Ge", 0.0, 0.5, 0.2465], ["Ge", 0.25, 0.75, 0.2465], ["Ge", 0.5, 0.0, 0.2465], ["Ge", 0.75, 0.25, 0.2465], ["Ge", 0.5, 0.5, 0.2465], ["Ge", 0.75, 0.75, 0.2465], ["Ge", 0.125, 0.375, 0.2054], ["Ge", 0.375, 0.125, 0.2054], ["Ge", 0.125, 0.875, 0.2054], ["Ge", 0.375, 0.625, 0.2054], ["Ge", 0.625, 0.375, 0.2054], ["Ge", 0.875, 0.125, 0.2054], ["Ge", 0.625, 0.875, 0.2054], ["Ge", 0.875, 0.625, 0.2054], ["Ge", 0.0, 0.25, 0.1643], ["Ge", 0.25, 0.0, 0.1643], ["Ge", 0.0, 0.75, 0.1643], ["Ge", 0.25, 0.5, 0.1643], ["Ge", 0.5, 0.25, 0.1643], ["Ge", 0.75, 0.0, 0.1643], ["Ge", 0.5, 0.75, 0.1643], ["Ge", 0.75, 0.5, 0.1643], ["Ge", 0.125, 0.125, 0.1232], ["Ge", 0.375, 0.375, 0.1232], ["Ge", 0.125, 0.625, 0.1232], ["Ge", 0.375, 0.875, 0.1232], ["Ge", 0.625, 0.125, 0.1232], ["Ge", 0.875, 0.375, 0.1232], ["Ge", 0.625, 0.625, 0.1232], ["Ge", 0.875, 0.875, 0.1232], ["Ge", 0.0007, 0.999, 0.0824], ["Ge", 0.2472, 0.2546, 0.081], ["Ge", 0.9955, 0.5038, 0.0799], ["Ge", 0.2453, 0.7559, 0.0828], ["Ge", 0.4996, 0.0039, 0.0798], ["Ge", 0.7479, 0.2558, 0.0816], ["Ge", 0.5028, 0.499, 0.0846], ["Ge", 0.7466, 0.7527, 0.0809], ["Ge", 0.1216, 0.3795, 0.0379], ["Ge", 0.3755, 0.1352, 0.0385], ["Ge", 0.1184, 0.8705, 0.0392], ["Ge", 0.3747, 0.6243, 0.0478], ["Ge", 0.623, 0.3848, 0.0397], ["Ge", 0.8761, 0.1296, 0.0435], ["Ge", 0.6219, 0.8765, 0.0373], ["Ge", 0.8777, 0.6391, 0.0377], ["Ge", 0.0263, 0.2183, 0.0006], ["Ge", 0.2381, 0.0124, 0.0019], ["Ge", 0.9676, 0.7887, 0.9893], ["Ge", 0.2612, 0.5094, 0.0036], ["Ge", 0.4681, 0.2979, 0.9989], ["Ge", 0.765, 0.9998, 0.0015], ["Ge", 0.4985, 0.7254, 0.0013], ["Ge", 0.727, 0.5327, 0.0001], ["Hf", 0.3617, 0.5092, 0.6572], ["Zn", 0.8328, 0.4695, 0.6558], ["O", 0.7488, 0.5129, 0.6091], ["O", 0.3752, 0.8922, 0.7252], ["O", 0.0194, 0.714, 0.7362], ["O", 0.3449, 0.3429, 0.5701], ["O", 0.9027, 0.9335, 0.9886], ["Zn", 0.8217, 0.391, 0.4768], ["Zn", 0.7513, 0.9813, 0.7016], ["Zn", 0.0506, 0.4269, 0.5174], ["Zn", 0.4346, 0.9717, 0.9222], ["O", 0.4985, 0.4881, 0.7775], ["O", 0.8579, 0.9937, 0.8975], ["Zn", 0.3122, 0.5896, 0.4836], ["O", 0.7126, 0.9694, 0.5944], ["Zn", 0.5028, 0.0487, 0.5091], ["O", 0.1842, 0.8084, 0.7938], ["Zn", 0.3563, 0.168, 0.7821], ["Zn", 0.866, 0.0114, 0.8396], ["O", 0.5523, 0.8515, 0.9024], ["Zn", 0.4602, 0.3622, 0.8155], ["O", 0.7188, 0.4416, 0.8229], ["Zn", 0.7598, 0.2966, 0.848], ["Zn", 0.5726, 0.2942, 0.5133], ["O", 0.0488, 0.2574, 0.6757], ["O", 0.3616, 0.364, 0.4278], ["Zn", 0.6822, 0.9638, 0.8932], ["O", 0.2201, 0.4885, 0.6221], ["O", 0.4726, 0.1388, 0.6003], ["O", 0.137, 0.1197, 0.984], ["O", 0.9611, 0.2503, 0.9556], ["Zn", 0.4482, 0.6415, 0.7973], ["O", 0.5158, 0.3652, 0.869], ["Zn", 0.6302, 0.259, 0.6869], ["Hf", 0.2428, 0.7641, 0.939], ["Zn", 0.9385, 0.9104, 0.4923], ["Zn", 0.4686, 0.7474, 0.634], ["Zn", 0.0204, 0.7053, 0.5585], ["Hf", 0.7872, 0.3695, 0.5774], ["Zn", 0.5999, 0.5573, 0.584], ["O", 0.6508, 0.1141, 0.429], ["O", 0.2929, 0.3955, 0.6994], ["O", 0.0787, 0.8227, 0.9501], ["Zn", 0.1529, 0.3948, 0.8019], ["Zn", 0.0108, 0.1341, 0.7161], ["O", 0.1894, 0.5517, 0.8273], ["Zn", 0.7853, 0.746, 0.8459], ["Zn", 0.3552, 0.7272, 0.7122], ["Zn", 0.168, 0.278, 0.8805], ["O", 0.7743, 0.4765, 0.9556], ["O", 0.718, 0.6873, 0.4553], ["O", 0.5847, 0.7353, 0.5954], ["Zn", 0.6525, 0.4392, 0.7639], ["Zn", 0.0037, 0.8699, 0.7081], ["O", 0.2723, 0.031, 0.8034], ["O", 0.4885, 0.3452, 0.6593], ["O", 0.1377, 0.8155, 0.5801], ["O", 0.9669, 0.5731, 0.6588], ["O", 0.2368, 0.6544, 0.6752], ["O", 0.6972, 0.6378, 0.8857], ["O", 0.3167, 0.161, 0.8694], ["O", 0.137, 0.6018, 0.4273], ["Zn", 0.0519, 0.4866, 0.614], ["O", 0.307, 0.3349, 0.7883], ["Hf", 0.2832, 0.5044, 0.5657], ["Zn", 0.8305, 0.5485, 0.799], ["O", 0.1016, 0.9955, 0.7293], ["Zn", 0.611, 0.555, 0.4806], ["O", 0.2812, 0.746, 0.4568], ["Zn", 0.0959, 0.1418, 0.5641], ["O", 0.0599, 0.3138, 0.8377], ["O", 0.8046, 0.1633, 0.8155], ["O", 0.7291, 0.9081, 0.8388], ["O", 0.2453, 0.0575, 0.5696], ["O", 0.0909, 0.5465, 0.561], ["Zn", 0.8314, 0.6058, 0.9205], ["Zn", 0.3415, 0.8819, 0.782], ["Zn", 0.5865, 0.7011, 0.9242], ["O", 0.6957, 0.0516, 0.9604], ["O", 0.8862, 0.0556, 0.515], ["Zn", 0.3414, 0.4594, 0.7493], ["O", 0.7707, 0.2049, 0.6008], ["Zn", 0.3425, 0.0378, 0.6212], ["Zn", 0.2014, 0.7791, 0.6357], ["Zn", 0.2751, 0.2948, 0.4932], ["O", 0.8643, 0.7387, 0.9522], ["Zn", 0.7339, 0.8072, 0.5938], ["Zn", 0.8348, 0.6923, 0.739], ["O", 0.6085, 0.3747, 0.5639], ["O", 0.0554, 0.8409, 0.6561], ["Zn", 0.7848, 0.0758, 0.5599], ["O", 0.1198, 0.4901, 0.7456], ["Zn", 0.4103, 0.3486, 0.9155], ["O", 0.1923, 0.2149, 0.4499], ["O", 0.6378, 0.641, 0.5284], ["O", 0.4249, 0.7319, 0.9553], ["O", 0.6152, 0.0809, 0.6777], ["O", 0.3601, 0.6425, 0.5365], ["O", 0.5175, 0.2721, 0.9509], ["Zn", 0.6666, 0.1485, 0.7791], ["O", 0.9917, 0.0845, 0.6024], ["O", 0.8773, 0.3971, 0.5299], ["Zn", 0.7629, 0.1205, 0.4817], ["O", 0.0993, 0.1216, 0.8947], ["O", 0.3901, 0.1368, 0.7289], ["Zn", 0.0479, 0.1603, 0.4784], ["O", 0.866, 0.8725, 0.4314], ["O", 0.654, 0.3936, 0.4757], ["Hf", 0.2086, 0.0316, 0.8605], ["O", 0.4621, 0.5623, 0.4543], ["O", 0.6542, 0.9887, 0.7517], ["Zn", 0.8444, 0.3359, 0.7313], ["O", 0.4646, 0.6438, 0.6776], ["O", 0.9721, 0.4584, 0.4604], ["O", 0.8409, 0.2352, 0.4487], ["O", 0.3031, 0.8944, 0.8856], ["O", 0.6155, 0.6347, 0.9795], ["O", 0.9412, 0.7433, 0.8716], ["Zn", 0.3643, 0.2393, 0.6827], ["O", 0.0322, 0.0347, 0.8243], ["Zn", 0.2829, 0.8868, 0.563], ["Zn", 0.6478, 0.8614, 0.7905], ["O", 0.8015, 0.5098, 0.7426], ["Zn", 0.6555, 0.1892, 0.9303], ["O", 0.9403, 0.3597, 0.6111], ["Zn", 0.3063, 0.5448, 0.8707], ["O", 0.7956, 0.3167, 0.6752], ["O", 0.4513, 0.6215, 0.8559], ["Zn", 0.4979, 0.7411, 0.5453], ["Zn", 0.9765, 0.2027, 0.8066], ["Zn", 0.7809, 0.7021, 0.5089], ["Zn", 0.4856, 0.1709, 0.8594], ["Zn", 0.4922, 0.3178, 0.6026], ["O", 0.2696, 0.1127, 0.6625], ["Zn", 0.6164, 0.0766, 0.6209], ["O", 0.4238, 0.8944, 0.5286], ["O", 0.4341, 0.5395, 0.6041], ["O", 0.2652, 0.4041, 0.8977], ["O", 0.5519, 0.0814, 0.899], ["Hf", 0.9148, 0.1997, 0.6418], ["O", 0.8305, 0.8167, 0.6983], ["O", 0.7516, 0.7139, 0.7894], ["Zn", 0.8805, 0.3717, 0.9278], ["O", 0.8816, 0.0747, 0.6833], ["O", 0.3139, 0.6328, 0.7591], ["O", 0.677, 0.2815, 0.7423], ["O", 0.365, 0.4084, 0.9809], ["O", 0.4206, 0.2066, 0.5057], ["Zn", 0.9396, 0.1324, 0.9146], ["O", 0.233, 0.4549, 0.507], ["Zn", 0.9355, 0.8544, 0.9148], ["O", 0.3491, 0.8605, 0.6204], ["Zn", 0.3569, 0.1783, 0.5573], ["Hf", 0.1342, 0.6475, 0.7784], ["O", 0.0341, 0.0077, 0.4554], ["O", 0.9539, 0.499, 0.8988], ["O", 0.9838, 0.602, 0.8108], ["O", 0.6476, 0.1303, 0.521], ["O", 0.1027, 0.248, 0.5219], ["Zn", 0.1179, 0.3586, 0.7114], ["O", 0.3078, 0.9413, 0.9614], ["O", 0.9834, 0.2604, 0.7528], ["O", 0.2117, 0.6223, 0.9727], ["Zn", 0.4461, 0.8011, 0.8609], ["Zn", 0.9088, 0.7371, 0.6519], ["Hf", 0.0468, 0.6041, 0.8663], ["O", 0.5175, 0.1935, 0.806], ["O", 0.1941, 0.6707, 0.8933], ["Zn", 0.0115, 0.9173, 0.6064], ["Zn", 0.5099, 0.0183, 0.7202], ["O", 0.9307, 0.7595, 0.5136], ["O", 0.8962, 0.7761, 0.5975], ["O", 0.4836, 0.9712, 0.4568], ["Zn", 0.0877, 0.6039, 0.6971], ["O", 0.4815, 0.8118, 0.8048], ["Zn", 0.1117, 0.9585, 0.7832], ["Zn", 0.6024, 0.5148, 0.861], ["O", 0.7889, 0.251, 0.9002], ["Zn", 0.264, 0.0184, 0.7076], ["Zn", 0.3824, 0.8546, 0.4763]]}, "definitions": "The barrier for holes is the channel's valence edge less the insulator's, and that for electrons is the insulator's conduction edge less the channel's. By our own rule, the glass's valence edge passes over one filled level for every 20 anions, which in oxides usually puts it 0.2 to 0.7 eV under the highest, and with nitrogen can put it further. Its conduction edge passes over up to as many empty levels that are spread over fewer than ten atoms.", "run_times": ["r²SCAN and HSE06 on the channel's crystal in our DFT code (8 atoms): 44 s on 16 vCPUs (Intel Xeon).", "melt, quench and vibrations of the glass with PET-MAD, 6 runs (134 atoms): 1,139 to 3,505 s each on 4 vCPUs (AMD EPYC, Intel Xeon).", "r²SCAN relaxation of the glass in our DFT code, 6 runs (134 atoms): 157 to 312 s each on 16 vCPUs (AMD EPYC, Intel Xeon).", "levels of the glass in our DFT code, once with HSE06 and twice with dielectric-dependent PBE0, 6 runs (134 atoms): 590 to 1,061 s each on 16 vCPUs (AMD EPYC, Intel Xeon).", "melt and quench of the insulator on the channel with PET-MAD, 10 runs (268 atoms): 628 to 1,783 s each on 16 vCPUs (AMD EPYC, Intel Xeon).", "r²SCAN relaxation of the stack in our DFT code, 10 runs (268 atoms): 298 to 1,654 s each on 16 vCPUs (AMD EPYC, Intel Xeon)."]}